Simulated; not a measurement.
{"formula": "BaAl2O4", "space_group": "P6_3", "property": "piezoelectric response", "method": {"name": "r²SCAN, from the Berry phases and stresses of strained cells, the Born charges and the vibrations at Γ, at 0 K", "program": "dft", "known_error": "In our tests of r²SCAN on three crystals like wurtzite, d₃₃ was 2 to 20% from the measured one, and a soft crystal's coefficients, or those whose electrons' and atoms' parts largely cancel, can be much further off."}, "notes": ["The coefficients are the independent ones of one domain, in Voigt's notation, with x along a and y in the plane of a and b. e is for a held strain, and d for a free crystal.", "The remaining notes are on the crystal's structure and ground state.", "The gap in r²SCAN is typically 20 to 30% too narrow, by our tests."], "caution": "Some of these results are doubtful; see the notes after them.", "structure": {"cell": {"a": 10.458, "c": 8.789}, "sites": [["Ba", "2a", 0, 0, 0], ["Ba", "6c", 0.0077, 0.5009, 0.0121], ["Al", "2b", "1/3", "2/3", 0.2018], ["Al", "2b", "1/3", "2/3", 0.8009], ["Al", "6c", 0.1539, 0.3281, 0.7048], ["Al", "6c", 0.1552, 0.3311, 0.3181], ["O", "2b", "1/3", "2/3", 1.0013], ["O", "6c", -0.0031, 0.8197, 0.7342], ["O", "6c", -0.0004, 0.3136, 0.8006], ["O", "6c", 0.1112, 0.3212, 0.5114], ["O", "6c", 0.1818, 0.6846, 0.7439], ["O", "6c", 0.1792, 0.5009, 0.2565]], "relaxed_in": "r²SCAN", "starting_structure": "a measured one from the Crystallography Open Database"}, "values": {"largest_longitudinal_e_C_per_m2": null, "largest_longitudinal_d_pC_per_N": null, "largest_shear_d_pC_per_N": null, "size_of_hydrostatic_d_pC_per_N": null, "largest_longitudinal_g_mV_m_per_N": null, "largest_thickness_coupling_k2_percent": null, "largest_shear_thickness_coupling_k2_percent": null, "largest_clamped_film_e31f_C_per_m2": null, "largest_harvesting_figure_GPa": null, "e_C_per_m2": null, "d_pC_per_N": null}, "ground_state": {"method": "r²SCAN", "program": "dft", "energy_above_hull_meV_per_atom": 0, "magnetic_order": "none"}, "notes_on_the_results": {"notes": ["The numbers that follow are only as calculated, and are too unsure to count as results. A small error in the forces would change the coefficients e by more than a quarter, mostly through the vibration at 57 cm⁻¹. That vibration's kinetic energy is 49% O and 44% Ba.", "Piezoelectric stress coefficients, with x along a and y in the plane of a and b: e₁₄ = −0.27, e₁₅ = 0.04, e₃₁ = 0.02 and e₃₃ = 0.04 C/m². Strain coefficients, for a free crystal, as calculated but too unsure to count: d₁₄ = −6.6, d₁₅ = 0.9, d₃₁ = 0.0 and d₃₃ = 0.2 pC/N.", "Elastic constants, with the atoms free and no field: C₁₁ = 150, C₁₂ = 70.2, C₁₃ = 59.1, C₃₃ = 152 and C₄₄ = 41.3 GPa.", "The longitudinal e is largest in size along any direction 42° from c, at +0.05 C/m². Of that, 0.00 comes from the electrons with the atoms held, and +0.05 from the atoms' shifts, to which the vibration at 119 cm⁻¹ (47% O, 42% Ba and 11% Al, by kinetic energy) gives +0.12.", "A plate's most nearly longitudinal thickness vibration has a coupling k² of under 0.1%, however the plate is cut. A shear thickness vibration's k² is up to 0.5%, with the normal along any direction 45° from c. Its motion is along (x, y, z) = (0.00, 1.00, 0.00) if the normal lies between x and z, with an e of 0.14 C/m² in size and a stiffness at zero field of 40.7 GPa. The static permittivity along that normal is 10.7.", "A clamped film's transverse coefficient e₃₁,f is too unsure to count as a result, since a small error in the forces would change it by more than a quarter.", "The strain coefficients d are too unsure to count one by one, since together they would change by more than a quarter with C₁₁, C₂₂, … C₆₆ each 1 GPa stiffer and the vibrations stiffer by their likely error. Most of that change comes from the vibrations, the lowest of which is at 44 cm⁻¹. So stiffened, the largest shear coefficient would be 4.4 pC/N. The largest longitudinal d is less sensitive, and is 0.4 pC/N in size, with the field along any direction 49° from c. A plate's largest voltage coefficient g is less sensitive, and is 4.4 mV m/N in size, with the field along any direction 48° from c. The hydrostatic coefficient, which is the polarisation that an equal pressure on all sides gives, is less sensitive, and is 0.3 pC/N in size. For a field along the polar axis, in whichever sense gives the larger result, the least of the three principal strain coefficients is 0.0 pC/N. That is no further from zero than its error of 0.8 pC/N, so its sign isn't settled.", "Those oversensitive figures came out as follows: e₃₁,f 0.28 C/m², e₃₁,f²/ε 0.8 GPa and the largest shear coefficient 6.6 pC/N."]}, "run_times": {"this_property": ["r²SCAN DFPT Γ-point phonons, permittivity and Born charges with their ground state (56 atoms, 3×3×3 k-mesh, further k-points of its own for the field's response): 6.1 min on 16 vCPUs (AMD EPYC).", "r²SCAN single point with Berry-phase polarisation, 5 runs (56 atoms, 3×3×3 k-mesh): 88 s to 2.8 min each on 16 vCPUs (AMD EPYC), summing to 10 min.", "Together these used 4.4 vCPU-hours."]}}